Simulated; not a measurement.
{"formula": "MgIn2S4", "space_group": "Imma", "property": "the gap and the moments in a hybrid functional", "method": {"name": "a hybrid functional, starting from the crystal as relaxed in r²SCAN", "program": "dft", "settings": {"hybrid": "r2SCAN0"}, "run_in": "r²SCAN0", "as_run": ["The DFT code calculated the crystal as relaxed in r²SCAN, with no atom moved, in r²SCAN0, which has 25% exact exchange at every range, with the rest of exchange and correlation from r²SCAN."], "in_general": "Bands and any moments are made self-consistent in the hybrid from the ground state's magnetic order, with atoms held and without spin–orbit coupling. The less a crystal screens, the more exact exchange it needs. In our tests against 125 nonmagnetic solids' measured gaps, HSE06 was mostly nearer where PBE0 gave under 5 eV, which averaged 0.5 too wide. PBE0 was nearer above. Beyond 6.5 eV both fell short. The DFT code gives the levels and the moments, and our own scripts find the band edges among them.", "caveats": ["The real crystal is a cubic spinel that is mostly inverse, with Mg and In mixed on the octahedral sites. This is an ordered model of the wholly inverse one, in Imma, whose a and b axes lie at 45° to the cube's."]}, "notes": ["The DFT code calculated the crystal as relaxed in r²SCAN, with no atom moved, in r²SCAN0, which has 25% exact exchange at every range, with the rest of exchange and correlation from r²SCAN."], "values": {"band_gap_by_r²SCAN0_in_eV": 2.96}, "structure": {"cell": {"a": 7.662, "b": 7.579, "c": 10.729}, "sites": [["Mg", "4a", 0, 0, 0], ["In", "4c", 0.25, 0.25, 0.25], ["In", "4e", 0, 0.25, 0.6152], ["S", "8h", 0, 0.0121, 0.2417], ["S", "8i", 0.2283, 0.25, 0.0083]], "relaxed_in": "r²SCAN", "starting_structure": "a guess, made by putting its elements into the structure of NiFe2O4 from the Materials Project"}, "notes_on_the_results": {"notes": ["Band gap (r²SCAN0): 2.96 eV, direct, at Γ. The valence bands are as high at a point near k = (0, 0.48, 0), to within 0.01 eV. r²SCAN's own gap is 1.52 eV, and direct. Here k is in the reciprocal axes of the conventional cell."]}, "run_times": {"this_calculation": ["r²SCAN0 single point with band energies (14 atoms, 3×3×3 k-mesh, bands at 8 k-points): 26 s on 16 vCPUs (AMD EPYC)."]}}